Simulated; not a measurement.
{"formula": "LaVB4", "space_group": "P6/mmm", "property": "orbital make-up of the electronic states", "method": {"name": "r²SCAN, with Löwdin's projections of the states", "program": "our DFT code", "known_error": "In our tests on 61 crystals, our DFT code and VASP agreed within 0.05 eV on a centre and 1 point on a share nine times in ten, but another choice of orbitals often changes a share by 10 to 60% of itself, and typically moves a centre by 0.1 eV, or by 0.3 for an early metal's d and 0.7 for a metal's p."}, "notes": ["Our DFT code projects the states on free atoms' orbitals, made orthogonal by Löwdin's method, and our own script averages over energy, so counts and shares are approximate.", "A shell's centre is the mean energy of the middle 80% of its filled states, over all its element's atoms, and its marks are the means around their 10% and 90% points. Its count includes its share of the bonds, so a formally empty shell has one too.", "Energies are from the Fermi level, and states are counted down to −12 eV, or −17 for La 5d, V 3d and B 2p. A shell may have gaps between its marks, so its centre is a mean and needn't be a level. Weight in a distant band can pull a mark far out, and the centre too.", "Densities of states are of both spins, and are converged to about 5%, except beside narrow peaks and in dips. Those at the Fermi level are averaged over about 0.1 eV, so beside a steep edge they take in its tail.", "The rest of the states lies in shells that aren't named, such as most elements' outer s, or in no orbital, as between the atoms. Most metals' empty p shells aren't projected on, so their neighbours' counts and shares take in part of that weight.", "The d shell of La is wide enough to take in part of the neighbours' states, so its weight in the filled states and at the Fermi level can be too high.", "The f shell of La is empty in the free atom, so its count is mixed in from other states, and its weight in the filled states and at the Fermi level depends much on the projection."], "values": {"filled_shells": {"La 5d": {"electrons_per_atom": 2.2, "centre_eV": -2.98, "lower_mark_eV": -10.9, "upper_mark_eV": -0.5}, "La 4f": {"electrons_per_atom": 0.3, "centre_eV": -1.66, "lower_mark_eV": -5.3, "upper_mark_eV": -0.3}, "V 3d": {"electrons_per_atom": 3.8, "centre_eV": -3.04, "lower_mark_eV": -7.4, "upper_mark_eV": -0.6}, "B 2p": {"electrons_per_atom": 2.5, "centre_eV": -4.64, "lower_mark_eV": -9.6, "upper_mark_eV": -1.8}}, "states_at_the_fermi_level_per_eV_per_atom": 0.2, "mean_states_per_eV_per_atom_in_ranges_from_the_fermi_level": {"−1.5 to 0 eV": 0.29, "−0.3 to 0 eV": 0.17, "0 to 0.3 eV": 0.27, "0 to 1.5 eV": 0.57}, "shares_at_the_fermi_level_percent": {"V 3d": 46, "La 5d": 21, "B 2p": 20, "La 4f": 8, "the rest": 4}, "states_at_the_fermi_level_per_eV_per_atom_of_its_element": {"La 5d": 0.26, "La 4f": 0.1, "V 3d": 0.56, "B 2p": 0.063}}, "structure": {"cell": {"a": 3.08, "c": 7.611}, "sites": [["La", "1a", 0, 0, 0], ["V", "1b", 0, 0, 0.5], ["B", "4h", "1/3", "2/3", 0.3024]], "relaxed_in": "r²SCAN", "starting_structure": "a calculated one from the Open Quantum Materials Database"}, "ground_state": {"method": "r²SCAN", "program": "our DFT code", "energy_above_hull_meV_per_atom": 149, "magnetic_order": "none"}, "notes_on_the_results": {"notes": ["Within 1.5 eV of the Fermi level the density of states, per eV and atom and averaged over about 0.1 eV, is highest (1.11) at +1.45 eV. Within 1.5 eV of the Fermi level it is lowest (0.17) at −0.15 eV.", "The remaining notes are on the crystal's structure and ground state.", "Another structure of this formula, one built by analogy with a form of GdVB₄, in space group Pbam, lies 22 meV per atom below the crystal."]}, "run_times": {"this_property": ["Our DFT code, r²SCAN single point with density of states (6 atoms, 845 k-points, 5,184-point k-mesh for the density of states): 19 s on 4 vCPUs (Intel Xeon)."]}}